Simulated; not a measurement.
{"step": "HI* → H* + I*", "covered_by": "I*, 7 in the cell, or 6.7 a nm²", "face": "δ-Ni₂Si(100)", "about": "Part of a network of reactions for the thermal atomic layer deposition of Ni2Si on itself. The slab was cut from the crystal at rev-vdW-DF2's lattice (a = 5.016, b = 3.715, c = 7.040 Å), and is 6.9 Å thick, with its lowest 44% of atoms held and Ni outermost. In rev-vdW-DF2 it had the lowest surface energy, by only 1 to 3%, of 57 endings of 9 low-index faces that aren't polar, each in its smallest cell, at chemical potentials midway between those of the film's equilibria with its two neighbouring solids. In rev-vdW-DF2's tests of this slab with Cl, CO and an adatom, a finer k-mesh than the energies' moved an energy of adsorption by up to 0.007 eV (0.5%), a wider cell (where the site was the same) by 0.009 eV (0.7%), and more held layers by 0.07 eV (5.0%), where the percentages are of those energies' mean size. The film is taken to be this form of the crystal, though it may grow in another, or be amorphous.", "method": "Plane-wave PAW DFT in our DFT code. rev-vdW-DF2 made the structures and vibrations, from starts that learned potentials proposed, and r²SCAN+rVV10, optB88-vdW and RPBE are single points on those structures. optB88-vdW is close kin to rev-vdW-DF2, so their agreement shows little. RPBE has no dispersion, so it binds large fragments too weakly, to the slab and to each other. A star marks what is adsorbed. Energies are electronic, with no zero-point energy unless they say so. PET-MAD ran with D3 dispersion. The slab is Ni48Si24, with its lowest 32 atoms held, in a cell of 1.05 nm² by 22.5 Å, with a dipole correction. Its k-mesh is 2×2 shifted for structures and 3×3 for energies, which are extrapolated from a Gaussian smearing of 0.2 eV. Each energy had a search for lower electronic states. rev-vdW-DF2's also tested for a magnet, and the other methods have spin only where it found one. In a bond or a structure the slab's atoms are marked (s) and the layer's (l), and z is from the slab's highest atom under the layer alone. Atoms count as bonded within 1.22 times the sum of their covalent radii plus 0.1 Å, and hollows of different stacking aren't told apart. Wavenumbers are with the slab held still, so by the reduced mass the stretch of a bond to one of its atoms is too low, by up to about half where that atom is much the lighter. The layer is held still too, so the stretch of a heavy atom's bond to one of its light atoms can be several times too low. The layer's copies are spectators, and whatever the equation names is added to them. Every structure has that same count, which stay whole on the slab but are arranged anew, and its energy is taken against the layer alone, as its own search arranged it, which needn't be the lowest way. What is added can squeeze the spectators into the rest of a small cell, which can cost more than on a wide face at this coverage. Only a metal atom that is added, bare or in a complex, may bond to spectators, and not if one of its ligands is their like. Any other bond to one counts as another species, and so as another step. Whether such a layer would form, or last at a process's temperature, isn't tested here. Each reactant and product is at its lowest found, in a cell of its own with the whole layer.", "the_layer_alone_in_rev-vdW-DF2": {"copies_by_their_bonds": {"I to 1 Ni and 1 Si": 3, "I to 2 Ni": 2, "I to 2 Ni and 1 Si": 2}}, "search": "The learned potential PET-MAD began 18 scans and 40 guesses with the bonds half made, tried tops in 112 further arrangements of the spectators, and refined the lowest. DFT tried 3 of its lowest paths, and a lower one may exist. Moves between sites, of the spectators too, are taken to be faster than the step.", "known_errors": ["Against 15 barriers of small molecules on Ru, Rh, Ir and NiAl, derived from measurements (three are those of functionals that match molecular beams, one of them RPBE), the mean absolute error was 0.41 eV (46% of the mean size) in rev-vdW-DF2, 0.50 (55%) in r²SCAN+rVV10, 0.35 (39%) in optB88-vdW and 0.16 (18%) in RPBE. On average rev-vdW-DF2 put the 7 from the gas 0.56 eV (77%) too low, the 5 splittings on the surface 0.29 eV (31%) too low and the 3 recombinations 0.28 eV (22%) too high. In rev-vdW-DF2, 29 differences between them of over 0.2 eV (0.87 on average) were 58% off, and 86% had the right sign. So rev-vdW-DF2 missed our pass mark (0.2 eV and 25%, with differences under 50% off and 85% right in sign). RPBE met it. Trends between faces are barely tested. No measured case had a halogen, a precursor or a large ligand, or was on Mo or a silicide.", "That check is of clean faces. Among spectators only two values were checked, water's binding among O on Ru and CO's barrier to burning among O on Rh (with 0.44 of a layer, against the measured 0.5), and the mean absolute error was 0.18 eV (20% of the mean size) in rev-vdW-DF2, 0.33 (37%) in r²SCAN+rVV10, 0.18 (21%) in optB88-vdW and 0.27 (30%) in RPBE. These are too few for a pass.", "A lower arrangement may exist. A fragment that is no step's reactant has seldom had such a start.", "Of 161 random states and tops on covered faces, a search twice as long from another seed found one lower by over 0.1 eV for 29 (18%), by 1.12 eV at most, and only a higher one for 25. It found one for 1 of the 2 that had none.", "In 14 random cases with no spin in the narrower cells, VASP's r²SCAN+rVV10 gave the saddles' heights over their two ends within 0.008 eV of this program's on average (1.0% of their mean size), and 0.04 eV at worst."], "outcome": "The top is a saddle that was converged on DFT's forces, with a negative curvature along its mode. DFT relaxations from its two sides gave the structures before and after it. Those could stop at 0.05 eV/Å, so either may be a shelf and no true minimum. The saddle's mode hardly changes the reacting I–H distance, so it's mainly another motion, such as a turn, a slide or an approach to the slab.", "top_above_the_reactants_eV": {"covered": {"rev-vdW-DF2": 0.27, "r²SCAN+rVV10": 0.1, "optB88-vdW": 0.36, "RPBE": 0.29, "range": "0.26 eV, 102% of their mean size (0.26 eV without RPBE)"}, "clean": {"rev-vdW-DF2": 0.04, "r²SCAN+rVV10": 0.05, "optB88-vdW": 0.04, "RPBE": 0.08}}, "top_above_the_free_molecule_eV": {"covered": {"rev-vdW-DF2": -0.31, "r²SCAN+rVV10": -0.34, "optB88-vdW": -0.34, "RPBE": 0.57, "range": "0.91 eV, 233% of their mean size (0.03 eV without RPBE)", "signs": "differ, but only by RPBE's"}, "clean": {"rev-vdW-DF2": -0.73, "r²SCAN+rVV10": -0.82, "optB88-vdW": -0.73, "RPBE": -0.25}}, "top_above_the_products_eV": {"covered": {"rev-vdW-DF2": 0.95, "r²SCAN+rVV10": 1.11, "optB88-vdW": 0.89, "RPBE": 0.81, "range": "0.30 eV, 32% of their mean size (0.22 eV without RPBE)"}, "clean": {"rev-vdW-DF2": 1.53, "r²SCAN+rVV10": 1.66, "optB88-vdW": 1.47, "RPBE": 1.44}}, "reaction_energy_eV": {"covered": {"rev-vdW-DF2": -0.69, "r²SCAN+rVV10": -1.02, "optB88-vdW": -0.53, "RPBE": -0.52, "range": "0.50 eV, 72% of their mean size (0.49 eV without RPBE)", "signs": "agree"}, "clean": {"rev-vdW-DF2": -1.5, "r²SCAN+rVV10": -1.61, "optB88-vdW": -1.43, "RPBE": -1.36}}, "rise_of_the_top_from_the_clean_face_eV": {"rev-vdW-DF2": 0.42, "r²SCAN+rVV10": 0.48, "optB88-vdW": 0.39, "RPBE": 0.82, "range": "0.43 eV, 82% of their mean size (0.09 eV without RPBE)", "signs": "agree"}, "rates": {"about": "By transition-state theory, at kT/h over the highest in free energy of the top and the two sides, with no tunnelling, diffusion or count of equivalent paths. Where two fragments meet, a constant is per site, and is to be multiplied by both coverages. The adsorbate's atoms vibrate harmonically on a rigid slab, with imaginary modes and those under 50 cm⁻¹ raised to that, which understates the entropy of what is loosely bound. They leave out the layer's own vibrations and the entropy of its arrangements.", "°C": [200, 300, 400], "forward": {"rev-vdW-DF2_zero_point_change_to_the_top_eV": -0.04, "rev-vdW-DF2_prefactor_over_the_top_at_300_°C_per_s": "3.6e+12", "log10_rate_constant_per_s": {"rev-vdW-DF2": [10.1, 10.6, 10.9], "r²SCAN+rVV10": [12.0, 12.1, 12.2], "optB88-vdW": [9.1, 9.7, 10.2], "RPBE": [9.9, 10.4, 10.7], "range": [2.9, 2.4, 2.0], "range_without_RPBE": [2.9, 2.4, 2.0]}}, "backward": {"rev-vdW-DF2_zero_point_change_to_the_top_eV": -0.07, "rev-vdW-DF2_prefactor_over_the_top_at_300_°C_per_s": "6.5e+12", "log10_rate_constant_per_s": {"rev-vdW-DF2": [3.3, 5.0, 6.2], "r²SCAN+rVV10": [1.6, 3.6, 5.0], "optB88-vdW": [4.0, 5.6, 6.7], "RPBE": [4.8, 6.3, 7.3], "range": [3.2, 2.7, 2.3], "range_without_RPBE": [2.4, 2.0, 1.7]}}, "from_the_gas": {"about": "Of an ideal gas that is trapped at every collision, and then either leaves or takes this step, on 15 sites a nm². It assumes a free way to where the path begins, which may be a ready hole in the layer, so the real chance may be orders of magnitude lower.", "collisions_per_site_and_s_at_10_Pa": [7100.0, 6500.0, 6000.0], "log10_chance_per_collision_if_the_way_in_is_free": {"rev-vdW-DF2": [-0.1, -0.3, -0.5], "r²SCAN+rVV10": [-0.1, -0.2, -0.4], "optB88-vdW": [-0.1, -0.2, -0.4], "RPBE": [-8.9, -7.8, -7.0], "range": [8.8, 7.6, 6.6], "range_without_RPBE": [0.0, 0.1, 0.1]}}}, "in_rev-vdW-DF2": {"apart": {"HI*": "I to 1 Ni", "H*": "H to 2 Ni", "I*": "I to 1 Ni and 1 Si"}, "along_the_path": {"before": {"eV_against_the_top_on_the_structures_mesh": -0.02, "parting_I1–H2_Å": 1.8, "bonded": "H to 1 Ni"}, "top": {"eV_against_the_top_on_the_structures_mesh": 0.0, "parting_I1–H2_Å": 1.82, "bonded": "H to 1 Ni"}, "after": {"eV_against_the_top_on_the_structures_mesh": -0.5, "parting_I1–H2_Å": 2.44, "bonded": "I to 1 Ni and 1 Si; H to 2 Ni"}}, "at_the_top": {"bonds_to_the_slab_Å": {"H2–Ni(s)": [1.69]}, "own_bonds_Å": {"I1–H2": 1.82}, "bader_charge_e": -0.14, "bader_charges_e": {"I1": -0.09, "H2": -0.05}, "work_function_eV": {"the_layer_alone": 4.99, "with_it": 5.05}, "wavenumbers_cm-1": "40i 55 61 316 602 991", "to_the_nearest_spectators_Å": ["I1–I(l) 3.82", "I1–I(l) 3.82", "I1–I(l) 4.00"], "structure_Å": "I1 0.00 0.00 2.58; H2 -0.62 -0.65 1.00; Ni(s) -0.49 -0.52 -0.69; I(l) 2.76 -2.44 1.58; I(l) -2.58 2.63 1.59; I(l) -1.01 -3.78 1.77"}}, "notes": ["On the clean face, the saddle's mode hardly changes the reacting I–H distance, so it's mainly another motion, such as a turn, a slide or an approach to the slab.", "In RPBE the reactant lies above the free molecule at this structure, so barriers and rates from that state mean little there."], "doubts": ["The barrier to getting through the layer from the gas has no estimate here, and may be what limits this step."], "run_times": ["a search for a fragment's layers with the learned potential PET-MAD (82 atoms): 1,012 s on 16 vCPUs (AMD EPYC).", "anneals by molecular dynamics, and relaxations with a learned potential, and not DFT (79 atoms): 120 s on one shared H100.", "relaxations with a learned potential, and not DFT (79 atoms): 1 s on one shared H100.", "rev-vdW-DF2 relaxation of a slab in our DFT code, 4 runs (79 atoms): 77 to 131 s each on 16 vCPUs (AMD EPYC, Intel Xeon).", "rev-vdW-DF2 single point on a slab in our DFT code, with a search for lower electronic states, 3 runs (79 to 81 atoms): 24 to 404 s each on 16 vCPUs (AMD EPYC).", "a search for a fragment's poses with the learned potential PET-MAD (74 atoms): 146 s on 16 vCPUs (AMD EPYC).", "a search for a step's saddles with the learned potential PET-MAD, 2 runs (74 to 81 atoms): 819 to 1,637 s each on 16 vCPUs (AMD EPYC, Intel Xeon).", "a search for a fragment's poses among spectators with the learned potential PET-MAD (81 atoms): 271 s on 16 vCPUs (Intel Xeon).", "rev-vdW-DF2 search for a saddle and its ends in our DFT code, with the learned potential PET-MAD choosing the steps (81 atoms): 677 s on 16 vCPUs (AMD EPYC).", "r²SCAN+rVV10 single point on a slab in our DFT code, with a search for lower electronic states, 2 runs (79 to 81 atoms): 119 to 202 s each on 16 vCPUs (AMD EPYC).", "optB88-vdW single point on a slab in our DFT code, with a search for lower electronic states, 2 runs (79 to 81 atoms): 68 to 97 s each on 16 vCPUs (AMD EPYC, Intel Xeon).", "RPBE single point on a slab in our DFT code, with a search for lower electronic states, 2 runs (79 to 81 atoms): 33 to 68 s each on 16 vCPUs (AMD EPYC).", "rev-vdW-DF2 force constants of an adsorbate by finite differences in our DFT code (81 atoms): 328 s on 16 vCPUs (Intel Xeon)."]}